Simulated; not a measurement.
{"formula": "Zr2AuN", "space_group": "Cmcm", "property": "optical response and colour of a metal", "method": {"name": "r²SCAN", "program": "dft", "known_error": "In our tests on 21 metals, its reflectance near 633 nm missed the measured one by 4 percentage points in the median, but by 19 to 28 in copper, TiN and AuAl₂, and in an earlier test by 38 in VN."}, "notes": ["The spectrum is that of independent particles, without local fields or spin–orbit coupling. The free electrons' damping isn't calculated, but taken as 0.1 eV. The transitions between bands are smeared by 0.1 eV, and their lifetimes, which would smooth peaks and dips, are left out.", "A reflectance is a flat surface's at normal incidence, and the colour is that of its mirror reflection in daylight. They and ε are means over polarisations. The film is free-standing and has that mean ε, and the sunlight is AM1.5G. The sphere is far smaller than the wavelength, and a value for a range is a mean over photon energy.", "r²SCAN puts the filled d bands of Au too high, so any transitions from them begin too low, in a true metal by some tenths of an eV.", "The lowest plasmon is taken as the first energy at which ε₁ rises through zero with an ε₂ under 2, or under 5 if that zero is sharp. The strongest peak of energy loss can lie far higher. Over 8 eV ε₁ often grazes zero, so the plasmon can be many eV wide, and another zero could have counted. Its energy hasn't been tested against measurement."], "values": {"unscreened_plasma_energy_of_free_electrons_eV": 3.22, "least_unscreened_plasma_energy_over_polarisations_eV": 2.58, "polarisation_of_plasmon_and_onset": "along a", "lowest_plasmon_eV": 14.67, "interband_onset_eV": null, "reflectance_percent": {"450 nm": 45, "550 nm": 56, "633 nm": 57, "650 nm": 57}, "permittivity_at_633_nm": {"ε1": -1.3, "ε2": 22}, "interband_ε2": {"0.5 eV": 43, "0.75 eV": 38, "1 eV": 29, "1.25 eV": 30, "1.5 eV": 32, "2 eV": 22, "3 eV": 12, "5 eV": 8.9}, "plasmonic_quality_−ε1/ε2_at_633_nm": 0.06, "colour_CIELAB": {"L*": 79, "a*": -2, "b*": 10, "C*": 10}, "sunlight_absorbed_by_an_opaque_piece_percent": 44, "daylight_through_a_10_nm_film_percent": 24, "width_of_hyperbolic_range_eV": 0.0, "absorption_of_a_small_sphere_in_water_um2_per_um3": {"400 to 700 nm": 18, "700 to 1350 nm": 4.3}, "mean_interband_ε2_from_800_to_2500_nm": 34}, "structure": {"cell": {"a": 3.259, "b": 17.184, "c": 4.579}, "sites": [["Zr", "4c", 0, 0.1061, 0.25], ["Zr", "4c", 0, 0.2876, 0.25], ["Au", "4c", 0, 0.4543, 0.25], ["N", "4c", 0, 0.697, 0.25]], "relaxed_in": "r²SCAN", "starting_structure": "a calculated one from the Alexandria database"}, "ground_state": {"method": "r²SCAN", "program": "dft", "energy_above_hull_meV_per_atom": 0, "magnetic_order": "none"}, "notes_on_the_results": {"notes": ["The free electrons' plasma energy is 3.22 eV (3.8 along a, 2.6 along b and 3.1 along c). The plasmon is given for light polarised along a, where the crystal conducts best. That polarisation's ε₁ first rises through zero at 0.61 eV, but with an ε₂ of 53 that is too damped to count as a plasmon. The lowest zero that is sharp, or has little loss, is the plasmon at 14.67 eV.", "Up to 8 eV, the mean ε₂ of the transitions between bands has local peaks of 9.8 at 4.8 eV and 8.4 at 6.1 eV. For light polarised along a, the ε₂ of the transitions between bands is already over 1 at 0.3 eV, the lowest energy that is looked at, so no onset is given. A clear window, in which it stays under 1 just above the plasmon, is looked for only where the plasmon lies under 5 eV.", "At 633 nm, by axis, ε is −3.9 + 17i along a, 2.3 + 26i along b and −2.4 + 23i along c.", "Between 0.5 and 5 eV, a small sphere of it in water absorbs with its most prominent peak at 4.12 eV, where its cross-section for each volume is 45 μm² per μm³ and ε is −0.01 + 7.2i for the polarisation that absorbs most. The sphere's plasmon needs ε₁ near −3.5 and a small ε₂.", "From 0.67 eV to 2.08 eV, ε₁ is negative for one polarisation and positive for another, and that is the widest of several such stretches. But to count as hyperbolic it has to be larger in size than ε₂ in both, and no such range is 0.05 eV wide. Within that stretch it comes nearest at 1.52 eV, where ε is −7.7 + 30i along a, 9.3 + 35i along b and 6.6 + 30i along c."]}, "run_times": {"this_property": ["r²SCAN single point with independent-particle optics (8 atoms, 450 k-points, 225-point k-mesh for the optics, 109 bands, k·p interpolation between the k-points): 52 s on 4 vCPUs (AMD EPYC)."]}}